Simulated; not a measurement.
{"material": "amorphous SiO₂/largely crystalline HfO₂ with an oxide layer of 50% Ba and 50% Yb", "family": "dipole layers between amorphous silica and largely crystalline hafnia", "design": {"dopant": "Ba", "codopant": "Yb", "share": 50}, "added_cations_1e14_per_cm2": {"Ba": 3.63, "Yb": 3.63}, "method": "Learned potentials made this structure. NEP89 quenched the two films, and PET-MAD relaxed them, and then, with every mass set to 25 u, melted the middle of the stack at 5000 K, held it at 3200 K for 4.5 ps, cooled it to 1400 K in 9 ps and then to 100 K, and relaxed it. r²SCAN in VASP at 420 eV (PAW, Γ point, dipole correction) then relaxed it for up to 12 steps, towards 0.12 eV/Å. Atoms tagged 0 stayed where the potentials put them, and those tagged 2 moved as one body. A threshold shift is the vacuum step of a blank, which is the same stack with a layer of HfO₂, less this stack's. The learned potential is poor for open 4f shells, so it melted Lu in place of Yb, and only the DFT relaxation tells the two apart. There Yb is trivalent, with its 4f electrons held in the core, so their levels are left out of the gap. Our DFT code has no PAW file of Eu, Gd or Yb with 4f in the core, so VASP calculated these cells. The undoped ones are our DFT code's.", "check_against_measurements": "This method missed its check: for six elements, differences between mean shifts were 0.32 V off, where 0.25 was allowed and predicting no change gives 0.44. That supports a large change's direction, and not its size. The other quantities are unchecked. No measured shift was compared for Ba. No measured shift was compared for Yb.", "limits": "There is no silicon channel, gate metal or fixed charge, and the layer was put at the interface by hand. The potentials have no explicit long-range electrostatics. PET-MAD's energies favour large dipoles more than r²SCAN's do, so it probably exaggerates differences between layers. The slab's free faces can set its gap. The melt's height is fixed by an assumed volume for each oxide, which the added thickness mostly repeats.", "note": "This is one small glass. Its step scatters from glass to glass by 0.6 to 1.2 V, depending on the layer, so only the mean of many is a prediction. A state's shares are of its weight inside VASP's PAW spheres, and another division would give other shares.", "zero_of_the_shifts": "The blank only adds HfO₂ to HfO₂, which should shift nothing, yet its vacuum step lies 0.26 ± 0.05 V from that of the stack with no layer, for an unknown cause. So the zero of these shifts is unsure by about that much, and those from the blank were mostly more negative than the measured ones.", "threshold_shift_of_all_cells_V": {"mean": -0.922, "standard_error": 0.08, "cells": 127, "mean_from_the_stack_with_no_layer": -0.654}, "r2SCAN": {"vacuum_step_hafnia_less_silica_eV": -1.172, "slab_gap_eV": 4.14, "highest_filled_state_shares": {"O": 0.83, "Si": 0.0, "Hf": 0.01, "Ba": 0.02, "Yb": 0.13}, "lowest_empty_state_shares": {"O": 0.14, "Si": 0.0, "Hf": 0.86, "Ba": 0.0, "Yb": 0.0}, "threshold_shift_V": -0.289, "largest_force_left_eV_per_angstrom": 0.201, "dopants": {"Ba": {"effective_coordination_number": 5.06, "oxygen_bond_angstrom": 2.698, "share_of_its_oxygens_on_Si": 0.71, "share_of_its_oxygens_on_Hf": 0.24}, "Yb": {"effective_coordination_number": 4.88, "oxygen_bond_angstrom": 2.167, "share_of_its_oxygens_on_Si": 0.44, "share_of_its_oxygens_on_Hf": 0.5}}, "Si_O_Si_bridges": 43, "oxygens_on_one_Si": 10, "O_O_bonds": 0}, "structure_from_the_learned_potentials": {"cell_angstrom": [10.5, 10.5, 29.0], "elements": "O Si O O O O O O O O O O O Si Si Si O O Si Si O O O O Si Si O Si Si O Si O Si O O O O Si O Si Si O O O Si O O O O O Si O O O O O O O Si O Si O Si O O Si Si Si Si O O O Hf O O Hf Hf O O O O O O O O O O O O Hf O O O Hf O Hf O O O O O O Hf O Hf O O Hf Hf Hf O O Hf O O O Hf Hf O O O O Hf O Hf Hf O Hf O Hf O Hf O O Hf Hf O O O Hf O O O Hf Ba O O O O O O O Ba Ba Yb Yb Yb O Ba Yb O O", "tags": "011001110001000011001101111100011001001110000010100101100001111000110011111211222221112122211112112122211122112122221122112121221122211222111212111111111111111111", "positions_angstrom": [[9.02, 7.674, 5.902], [10.124, 8.133, 11.027], [4.165, 6.14, 12.595], [6.569, 7.898, 8.512], [5.704, 0.952, 7.554], [3.483, 7.746, 10.463], [9.889, 7.685, 12.558], [2.179, 1.804, 9.596], [7.184, 9.766, 5.964], [5.627, 4.313, 5.336], [6.888, 3.154, 7.221], [1.168, 3.43, 11.421], [9.786, 10.264, 5.862], [10.114, 6.482, 6.24], [3.222, 9.884, 6.182], [6.782, 3.162, 5.592], [1.495, 1.026, 12.28], [3.847, 2.864, 16.601], [4.653, 4.762, 6.602], [9.652, 3.538, 5.876], [5.676, 6.179, 10.257], [0.881, 7.183, 10.433], [3.261, 10.345, 7.734], [5.545, 2.561, 9.595], [4.47, 5.487, 11.147], [2.326, 6.812, 9.79], [2.376, 9.906, 10.054], [1.934, 10.407, 13.421], [9.175, 4.836, 8.498], [6.327, 1.685, 5.102], [5.993, 0.391, 6.03], [7.097, 10.07, 9.924], [3.368, 9.207, 11.111], [0.166, 2.249, 5.735], [3.303, 5.57, 6.177], [10.259, 9.708, 10.931], [5.41, 5.811, 7.568], [2.508, 6.942, 6.594], [4.849, 9.808, 11.293], [5.144, 2.566, 11.156], [7.784, 8.782, 9.205], [2.224, 7.022, 8.187], [3.272, 8.268, 6.102], [9.987, 6.098, 7.832], [8.67, 9.215, 6.392], [1.891, 0.118, 5.561], [8.655, 7.806, 10.215], [4.352, 3.371, 7.438], [6.164, 1.468, 11.777], [10.084, 5.055, 5.43], [0.534, 0.724, 6.264], [9.636, 4.298, 9.987], [1.067, 7.062, 5.883], [2.648, 9.163, 12.582], [5.264, 4.113, 11.576], [8.748, 9.251, 8.014], [8.274, 3.358, 5.021], [9.363, 3.619, 7.46], [5.638, 2.512, 8.027], [3.646, 2.198, 11.606], [6.382, 10.373, 11.36], [6.031, 5.121, 14.382], [10.016, 3.676, 11.511], [4.597, 10.316, 5.462], [0.81, 0.624, 7.894], [6.348, 6.304, 8.767], [2.077, 2.12, 11.194], [4.91, 6.294, 14.111], [2.168, 0.381, 8.784], [7.698, 5.417, 8.762], [7.346, 9.769, 12.473], [3.078, 5.391, 10.254], [0.422, 7.616, 18.209], [8.565, 0.419, 14.687], [7.353, 9.296, 19.918], [2.024, 0.87, 23.547], [2.076, 10.283, 19.758], [0.327, 6.253, 19.881], [3.773, 7.268, 23.978], [3.773, 10.075, 23.919], [7.272, 10.077, 23.927], [7.275, 2.019, 23.977], [3.774, 4.826, 23.924], [0.447, 1.024, 19.836], [7.234, 3.786, 20.271], [5.382, 3.9, 18.426], [9.014, 4.872, 21.971], [0.232, 7.617, 16.216], [9.023, 7.594, 22.163], [9.023, 0.872, 23.549], [5.522, 10.12, 21.965], [3.745, 0.952, 20.195], [7.588, 8.588, 16.536], [5.382, 10.247, 19.828], [0.331, 8.956, 20.304], [2.024, 6.12, 23.551], [9.861, 9.501, 17.988], [3.781, 6.256, 20.121], [9.013, 10.121, 21.965], [9.671, 4.726, 12.691], [7.272, 4.828, 23.932], [5.523, 4.872, 21.97], [5.525, 0.871, 23.551], [5.468, 6.45, 17.976], [5.532, 5.204, 19.93], [3.774, 8.9, 20.303], [3.774, 2.016, 23.977], [0.274, 3.457, 22.451], [0.037, 2.602, 18.568], [1.981, 5.033, 19.826], [2.021, 4.868, 21.969], [9.027, 4.016, 18.312], [3.776, 8.706, 22.448], [2.025, 2.342, 22.159], [5.524, 7.593, 22.166], [2.021, 10.117, 21.964], [3.721, 7.582, 18.625], [8.992, 5.352, 19.853], [0.272, 10.076, 23.917], [0.275, 7.268, 23.977], [2.132, 8.842, 18.314], [2.169, 6.308, 18.141], [0.274, 8.705, 22.447], [0.538, 9.93, 14.089], [7.274, 3.462, 22.454], [9.299, 10.24, 19.748], [7.275, 7.27, 23.979], [3.774, 3.457, 22.451], [0.186, 3.793, 20.336], [7.226, 2.803, 18.381], [0.276, 2.017, 23.976], [9.022, 6.122, 23.554], [5.526, 2.344, 22.165], [7.147, 6.396, 20.03], [7.081, 7.791, 18.264], [5.525, 6.121, 23.555], [9.024, 2.345, 22.163], [0.273, 4.826, 23.922], [5.272, 9.001, 18.249], [3.826, 2.441, 18.721], [8.671, 1.429, 18.775], [2.024, 7.591, 22.161], [3.764, 3.724, 20.355], [7.273, 8.711, 22.451], [1.325, 6.777, 14.05], [0.263, 2.248, 16.593], [2.939, 0.484, 14.529], [9.347, 2.248, 11.957], [2.548, 0.916, 18.031], [5.657, 7.706, 14.034], [1.954, 3.476, 18.524], [6.958, 3.214, 16.486], [6.013, 9.972, 14.906], [7.658, 6.51, 12.535], [9.403, 0.212, 12.61], [2.238, 1.659, 16.14], [9.483, 9.396, 15.893], [5.774, 1.346, 18.685], [8.839, 3.0, 14.804], [5.162, 4.52, 16.312], [3.774, 6.018, 15.236], [8.932, 6.906, 18.396]]}, "structure_after_r2SCAN": {"cell_angstrom": [10.5, 10.5, 29.0], "elements": "O Si O O O O O O O O O O O Si Si Si O O Si Si O O O O Si Si O Si Si O Si O Si O O O O Si O Si Si O O O Si O O O O O Si O O O O O O O Si O Si O Si O O Si Si Si Si O O O Hf O O Hf Hf O O O O O O O O O O O O Hf O O O Hf O Hf O O O O O O Hf O Hf O O Hf Hf Hf O O Hf O O O Hf Hf O O O O Hf O Hf Hf O Hf O Hf O Hf O O Hf Hf O O O Hf O O O Hf Ba O O O O O O O Ba Ba Yb Yb Yb O Ba Yb O O", "tags": "011001110001000011001101111100011001001110000010100101100001111000110011111211222221112122211112112122211122112122221122112121221122211222111212111111111111111111", "positions_angstrom": [[9.02, 7.674, 5.902], [10.156, 8.234, 10.945], [4.083, 6.227, 12.522], [6.569, 7.898, 8.512], [5.704, 0.952, 7.554], [3.525, 7.77, 10.39], [9.942, 7.912, 12.513], [2.234, 1.837, 9.529], [7.184, 9.766, 5.964], [5.627, 4.313, 5.336], [6.888, 3.154, 7.221], [1.26, 3.504, 11.37], [9.786, 10.264, 5.862], [10.114, 6.482, 6.24], [3.222, 9.884, 6.182], [6.782, 3.162, 5.592], [1.507, 1.064, 12.149], [4.069, 3.142, 16.267], [4.653, 4.762, 6.602], [9.652, 3.538, 5.876], [5.689, 6.181, 10.254], [0.91, 7.227, 10.439], [3.261, 10.345, 7.734], [5.578, 2.605, 9.594], [4.47, 5.51, 11.128], [2.345, 6.826, 9.778], [2.399, 9.93, 10.05], [2.019, 10.476, 13.29], [9.175, 4.836, 8.498], [6.327, 1.685, 5.102], [5.993, 0.391, 6.03], [7.105, 10.114, 9.861], [3.434, 9.222, 11.056], [0.166, 2.249, 5.735], [3.303, 5.57, 6.177], [10.271, 9.798, 10.732], [5.41, 5.811, 7.568], [2.508, 6.942, 6.594], [4.895, 9.859, 11.218], [5.177, 2.606, 11.151], [7.779, 8.796, 9.192], [2.224, 7.022, 8.187], [3.272, 8.268, 6.102], [9.987, 6.098, 7.832], [8.67, 9.215, 6.392], [1.891, 0.118, 5.561], [8.675, 7.832, 10.19], [4.352, 3.371, 7.438], [6.201, 1.505, 11.764], [10.084, 5.055, 5.43], [0.534, 0.724, 6.264], [9.709, 4.361, 9.956], [1.067, 7.062, 5.883], [2.685, 9.181, 12.509], [5.25, 4.146, 11.606], [8.748, 9.251, 8.014], [8.274, 3.358, 5.021], [9.363, 3.619, 7.46], [5.638, 2.512, 8.027], [3.68, 2.211, 11.575], [6.425, 10.415, 11.311], [6.104, 5.516, 14.169], [10.12, 3.799, 11.459], [4.597, 10.316, 5.462], [0.81, 0.624, 7.894], [6.348, 6.304, 8.767], [2.129, 2.176, 11.114], [4.904, 6.624, 13.939], [2.168, 0.381, 8.784], [7.698, 5.417, 8.762], [7.442, 9.825, 12.382], [3.086, 5.401, 10.225], [0.624, 7.904, 17.89], [8.666, 0.625, 14.47], [7.55, 9.626, 19.552], [2.239, 1.244, 23.14], [2.29, 10.596, 19.366], [0.535, 6.561, 19.522], [3.988, 7.643, 23.572], [3.988, 10.45, 23.513], [7.487, 10.452, 23.521], [7.49, 2.393, 23.571], [3.989, 5.2, 23.518], [0.662, 1.331, 19.416], [7.452, 4.125, 19.897], [5.584, 4.183, 18.105], [9.229, 5.247, 21.564], [0.37, 7.791, 15.937], [9.238, 7.968, 21.757], [9.238, 1.246, 23.143], [5.737, 10.495, 21.559], [3.958, 1.272, 19.815], [7.718, 8.694, 16.143], [5.59, 10.557, 19.434], [0.544, 9.301, 19.92], [2.239, 6.495, 23.145], [10.003, 9.767, 17.629], [3.985, 6.598, 19.736], [9.228, 10.496, 21.559], [9.845, 4.888, 12.622], [7.487, 5.203, 23.526], [5.738, 5.247, 21.564], [5.74, 1.245, 23.144], [5.667, 6.74, 17.644], [5.719, 5.545, 19.548], [3.984, 9.236, 19.899], [3.988, 2.391, 23.571], [0.49, 3.831, 22.045], [0.235, 2.935, 18.224], [2.198, 5.356, 19.439], [2.236, 5.242, 21.562], [9.223, 4.327, 17.937], [3.991, 9.081, 22.042], [2.24, 2.716, 21.753], [5.739, 7.968, 21.759], [2.236, 10.491, 21.558], [3.915, 7.894, 18.229], [9.196, 5.672, 19.47], [0.486, 10.45, 23.51], [0.49, 7.643, 23.571], [2.323, 9.143, 17.941], [2.368, 6.613, 17.797], [0.489, 9.08, 22.041], [0.618, 10.064, 13.957], [7.489, 3.836, 22.048], [9.508, 10.572, 19.362], [7.49, 7.644, 23.573], [3.99, 3.832, 22.044], [0.394, 4.124, 19.948], [7.429, 3.119, 18.046], [0.49, 2.392, 23.57], [9.237, 6.497, 23.148], [5.741, 2.718, 21.759], [7.343, 6.71, 19.66], [7.28, 8.07, 17.938], [5.74, 6.496, 23.149], [9.239, 2.72, 21.757], [0.488, 5.201, 23.516], [5.483, 9.306, 17.856], [4.039, 2.745, 18.374], [8.879, 1.751, 18.415], [2.239, 7.965, 21.755], [3.97, 4.071, 19.972], [7.488, 9.085, 22.045], [1.384, 6.776, 13.827], [0.472, 2.598, 16.257], [3.074, 0.605, 14.317], [9.409, 2.395, 11.882], [2.775, 1.207, 17.665], [5.535, 8.065, 13.726], [2.17, 3.769, 18.171], [7.114, 3.52, 16.169], [6.096, 10.256, 14.777], [7.707, 6.757, 12.504], [9.491, 0.335, 12.45], [2.428, 1.96, 15.801], [9.606, 9.535, 15.57], [5.998, 1.651, 18.324], [9.002, 3.187, 14.59], [5.337, 4.843, 16.061], [3.87, 6.335, 15.148], [9.132, 7.215, 18.078]]}, "run_times": ["melt and quench of 2 cells with the learned potential PET-MAD, 64 runs (162 atoms): 2,030 to 5,521 s each on 4 vCPUs (AMD EPYC, Intel Xeon).", "r²SCAN relaxation in VASP, 128 runs (162 atoms): 865 to 6,816 s each on 16 vCPUs (AMD EPYC, Intel Xeon).", "HSE06 single point in VASP, 4 runs (162 atoms): 1,138 to 2,024 s each on 16 vCPUs (AMD EPYC, Intel Xeon)."]}